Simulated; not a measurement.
{"formula": "K2PdHgH6", "space_group": "Fm-3m", "property": "refractive index and optical absorption", "method": {"name": "r²SCAN by independent particles, moved to HSE06's gap, without excitons, local fields, phonons or spin–orbit coupling", "program": "dft", "known_error": "In our tests on 54 crystals with direct gaps over 1.2 eV, it missed the refractive index measured below the gap by 3% on average, while Abbe numbers were about a quarter too high, and absorption near the edge was often only half the measured."}, "notes": ["The onsets share the error of HSE06's gap. In our tests on nine compounds of Pd, Pt or Ir without moments, none an oxide, fluoride or chloride, HSE06 missed the measured gap by 0.3 eV on average, either way.", "The remaining notes are on the crystal's structure and ground state.", "The gap in r²SCAN is typically 20 to 30% too narrow, by our tests.", "With spin–orbit coupling a gap in r²SCAN is usually too narrow, so it needn't be nearer the real one than the gap without."], "caution": "Some of these results are doubtful; see the notes after them.", "structure": {"cell": {"a": 8.337}, "sites": [["K", "8c", 0.25, 0.25, 0.25], ["Pd", "4a", 0, 0, 0], ["Hg", "4b", 0.5, 0.5, 0.5], ["H", "24e", 0.1972, 0, 0]], "relaxed_in": "r²SCAN", "starting_structure": "a calculated one from the Alexandria database"}, "values": {"refractive_index_at_long_wavelengths": 2.89, "electronic_permittivity": 8.37, "refractive_index_at_589_nm": 4.09, "abbe_number": null, "onset_of_direct_absorption_at_1_per_μm_eV": 1.58, "onset_above_band_gap_eV": 0.01, "onset_of_direct_absorption_at_10_per_μm_eV": 1.74, "direct_absorption_at_589_nm_per_μm": 28, "efficiency_of_an_ideal_solar_cell_0.5_μm_thick_by_direct_absorption_percent": 30.6}, "ground_state": {"method": "r²SCAN", "program": "dft", "energy_above_hull_meV_per_atom": 35, "magnetic_order": "none"}, "notes_on_the_results": {"notes": ["Every transition is moved up by 0.26 eV, which makes the least direct gap 1.58 eV, as in HSE06. That is also its band gap.", "The transition across r²SCAN's least direct gap, at L, is allowed: its Kane energy 2|p|²/m is 9.38 eV, as a mean over polarisations. That is summed over the 2 transitions within about 0.03 eV of the lowest.", "Up to 9 eV, the mean ε₂, smoothed by 0.1 eV, has peaks of 13 at 2.3 eV, 6.3 at 4.0 eV, 2.4 at 6.7 eV and 2.2 at 8.5 eV.", "Light of 589 nm lies above the direct gap, so the index there is the real part of a complex one, which we haven't tested and which can change fast with the wavelength. The index doesn't rise from 656 nm to 486, where it is 3.90 and 3.05, so it has no Abbe number.", "Sunlight (AM1.5G) offers 26.3 mA/cm² above the band gap of 1.58 eV, of which a film 500 nm thick on a mirror, with no reflection at its front, absorbs 25.9. With only the radiative loss of a perfect absorber with that gap, a film's efficiency would be 30.6%.", "Spin–orbit coupling, which is left out, narrows the least direct gap by 0.24 eV, and may move the onsets by as much."]}, "run_times": {"this_property": ["HSE06 single point with band energies (10 atoms, 5×5×5 k-mesh, bands at 3 k-points): 12 s on 16 vCPUs (Intel Xeon).", "r²SCAN single point with independent-particle optics (10 atoms, 5×5×5 k-mesh, 68 bands, k·p interpolation between the k-points): 25 s on 4 vCPUs (Intel Xeon).", "r²SCAN single point with independent-particle optics (10 atoms, 5×5×5 k-mesh, 1 k-point for the optics, 19 empty bands): 8 s on 4 vCPUs (Intel Xeon).", "Together these used 5.4 vCPU-minutes."]}}